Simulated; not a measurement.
{"formula": "V2Ir3Pt3", "space_group": "P-6m2", "property": "relaxed structure and formation energy", "method": {"name": "r²SCAN", "program": "dft", "known_error": "On magnetic metals in our tests, it missed measured formation enthalpies by 0.08 eV per atom and volumes by 2% on average. Its competing phases and elements may have used any of our builds. Put on one zero, their energies agreed within 0.13 meV per atom in nine of ten, but about one magnetic run in fifty ended in another state."}, "notes": ["A learned potential took the relaxation's first steps, and DFT finished it. No distortion of lower symmetry was looked for, except any that an order of spins or orbitals brings, so the crystal may be unstable against one.", "The values with spin–orbit coupling rest on a further run, with no atom moved and the spins started along c. All the others leave it out.", "The hull is built from a list of measured and predicted phases of these elements, in the same method. Most of those were relaxed by a learned potential and then loosely by DFT, which in a few left the potential's cell as it was.", "In our tests the cohesive energies of 22 transition metals missed by 0.4 eV per atom on average, and a compound carries its elements' errors in proportion.", "The states at the Fermi level are averaged over about 0.1 eV.", "A label such as V1 counts that element's sites, in the structure's order.", "The formation energy is relative to bcc V, fcc Ir and fcc Pt.", "Our list of phases has no other structure of this formula, so none was compared.", "r²SCAN can give a metal moments that are too large, or that the real one lacks, and can choose the wrong order."], "caution": "Some of these results are doubtful; see the notes after them.", "structure": {"cell": {"a": 5.482, "c": 4.363}, "sites": [["V", "1a", 0, 0, 0], ["V", "1d", "1/3", "2/3", 0.5], ["Ir", "3j", 0.4984, 0.5016, 0], ["Pt", "3k", 0.834, 0.166, 0.5]], "relaxed_in": "r²SCAN", "before_relaxation": {"source": "a calculated one from the Open Quantum Materials Database", "space_group": "P-6m2", "cell": {"a": 5.502, "c": 4.377}, "sites": [["V", "1a", 0, 0, 0], ["V", "1d", "1/3", "2/3", 0.5], ["Ir", "3j", 0.4979, 0.5021, 0], ["Pt", "3k", 0.8343, 0.1657, 0.5]]}}, "values": {"formation_energy_eV_per_atom": -0.466, "energy_above_hull_meV_per_atom": 73, "cohesive_energy_eV_per_atom": 6.44, "band_gap_eV": 0.0, "states_at_fermi_level_per_eV_per_atom": 0.69, "unenhanced_sommerfeld_coefficient_mJ_per_K2_per_mol_of_atoms": 1.63, "density_g_per_cm3": 18.48, "volume_Å3_per_atom": 14.19, "magnetic_order": "ferromagnetic", "kind_of_order_is_decided_in_this_method": false, "net_moment_μB_per_formula_unit": 0.7, "formation_energy_with_spin_orbit_eV_per_atom": -0.459, "band_gap_with_spin_orbit_eV": 0.0, "states_at_fermi_level_with_spin_orbit_per_eV_per_atom": 0.73, "dimensions_of_bonding": 3, "is_polar": false, "nearest_neighbours_Å": {"V–Ir": 2.69, "V–Pt": 2.69}, "neighbours": {"V1": "6 Pt at 2.69 Å and 6 Ir at 2.74 Å [anticuboctahedron]", "V2": "6 Ir at 2.69 Å and 6 Pt at 2.74 Å [anticuboctahedron]", "Ir": "4 V (2 at 2.69 and 2 at 2.74 Å), 4 Pt at 2.70 Å and 4 Ir (2 at 2.71 and 2 at 2.77 Å) [anticuboctahedron]", "Pt": "4 V (2 at 2.69 and 2 at 2.74 Å), 4 Ir at 2.70 Å and 4 Pt (2 at 2.73 and 2 at 2.75 Å) [anticuboctahedron]"}, "shortest_distances_of_other_pairs_Å": {"V–V": 3.84}, "lowest_mixture_of_other_formulas": [{"formula": "VIr3", "space_group": "P6_3/mmc", "share_of_atoms": 0.5, "formation_energy_eV_per_atom": -0.554, "structure_is_from": "the Materials Project"}, {"formula": "VPt3", "space_group": "Pm-3m", "share_of_atoms": 0.5, "formation_energy_eV_per_atom": -0.524, "structure_is_from": "the Materials Project"}], "energy_above_that_mixture_meV_per_atom": 73}, "notes_on_the_results": {"notes": ["The VIr₃ in the mixture lies 19 meV per atom below a measured form, which is in space group Pm-3m (COD 1538096).", "The magnetic order is undecided, since the lowest states are too close to rank with confidence."]}, "run_times": {"relaxation_and_ground_state": ["The learned potential PET-OMat, first guess at the structure, which DFT may not use (8 atoms): 8 s on 4 vCPUs (Intel Xeon).", "r²SCAN single point, 9 runs: from 9 s (8 atoms, 441 k-points, light settings) to 42 s (8 atoms, 972 k-points, spin-polarised) on 4 vCPUs (Intel Xeon), summing to 3.7 min.", "r²SCAN single point, 5 runs (spin-polarised): from 24 s (16 atoms, 288 k-points, light settings) to 1.9 min (32 atoms, 144 k-points, light settings) on 16 vCPUs, summing to 5.6 min.", "r²SCAN relaxation, 2 runs (spin-polarised, 4 steps): 17 s (8 atoms, 441 k-points) and 47 s (16 atoms, 486 k-points) on 16 vCPUs (Intel Xeon).", "r²SCAN single point with band energies (8 atoms, 972 k-points, bands at 166 k-points, spin-polarised): 44 s on 16 vCPUs (Intel Xeon).", "r²SCAN single point with density of states (8 atoms, 189 k-points, 1,512-point k-mesh for the density of states, spin-polarised): 35 s on 4 vCPUs (Intel Xeon).", "r²SCAN+SOC single point with density of states (8 atoms, 189 k-points, 1,512-point k-mesh for the density of states): 27 s on 16 vCPUs (Intel Xeon).", "Together these used 2.4 vCPU-hours."]}}